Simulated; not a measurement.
{"formula": "CrRh2Pt", "space_group": "I-4m2", "property": "magnetic ground state among collinear orders", "method": {"name": "r²SCAN", "program": "dft", "known_error": "On metals of V to Ni other than oxides and halides in our tests, it told rightly whether a magnet has a net moment or is an antiferromagnet in 82 of 96, made strong magnets' net moments 14% too large on average, and gave moments to 13 of 22 that have no magnetic order. Its competing phases and elements may have used any of our builds. Put on one zero, their energies agreed within 0.13 meV per atom in nine of ten, but about one magnetic run in fifty ended in another state."}, "notes": ["The moments are spins alone, and a site's is that within a sphere whose radius is about 0.4 of its atom's shortest bond.", "The values with spin–orbit coupling rest on a further run, with no atom moved and the spins started along c. All the others leave it out.", "r²SCAN puts the magnetic metals Cr, Fe and Co too low in energy beside many of their compounds, so one that has been made can seem unstable, most of all where that element is among its competing phases.", "Plain r²SCAN's moments in the antiferromagnetic metals that we tested were about right where the measured ones are large, but 1 to 2 μB too high where those are about 2 μB or less. Plain r²SCAN also gives moments, small or large, to many metals that have no magnetic order."], "caution": "Some of these results are doubtful; see the notes after them.", "structure": {"cell": {"a": 3.814, "c": 7.7}, "sites": [["Cr", "2a", 0, 0, 0], ["Rh", "2b", 0, 0, 0.5], ["Rh", "2c", 0, 0.5, 0.25], ["Pt", "2d", 0, 0.5, 0.75]], "relaxed_in": "r²SCAN", "starting_structure": "a calculated one from the Alexandria database"}, "values": {"magnetic_order": "antiferromagnetic", "kind_of_order_is_decided_in_this_method": true, "net_moment_μB_per_formula_unit": 0.0, "site_moments_μB": {"Cr": [2.86, -2.86]}, "with_spin_orbit": {"sizes_of_spin_moments_μB": {"Cr": 2.86}}, "without_it_on_the_same_k_points": {"sizes_of_spin_moments_μB": {"Cr": 2.87}}, "list_of_orders": [{"order": "the ground state's order (spins opposed in none of the Cr–Cr pairs at 3.83 Å and all at 4.69 Å)", "energy_meV_per_magnetic_atom": -103}, {"order": "spins opposed in half of the Cr–Cr pairs at 3.83 Å and 3/4 at 4.69 Å", "energy_meV_per_magnetic_atom": -63}, {"order": "spins opposed in all of the Cr–Cr pairs at 3.83 Å and half at 4.69 Å", "energy_meV_per_magnetic_atom": -63}, {"order": "parallel spins on Cr with Rh2 opposed", "energy_meV_per_magnetic_atom": 0}]}, "ground_state": {"method": "r²SCAN", "program": "dft", "energy_above_hull_meV_per_atom": 44}, "notes_on_the_results": {"notes": ["By their coarse meshes of k-points, the list's energies can be several meV off.", "Another structure of this formula, one from Alexandria in space group P4/mmm, lies 42 meV per atom below the crystal.", "Spins are parallel out to 3.81 Å, and opposed in all of the Cr–Cr pairs at 4.70 Å and in none at 5.39 Å. The spins form alternating (001) layers, 3.9 Å apart.", "This is the lowest state found from seven collinear starts. The list's distances and energies, per Cr, are from rougher runs with fewer k-points, on the structure relaxed from parallel spins. With the two compared states relaxed and with the full k-points, this state lies 111 meV per Cr below the state whose large Cr spins are parallel. The list leaves out further states, from +7.7 up."]}}